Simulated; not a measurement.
{"step": "CH3C(O)2CHC(CH3)O* → CH3C(CH)O* + CH3C(O)O*", "face": "Co(0001)", "about": "Part of a network of reactions for the thermal atomic layer deposition of Co on itself. The slab was cut from the crystal at rev-vdW-DF2's lattice (a = 2.478, c = 4.003 Å), and is 6.0 Å thick, with its lowest 50% of atoms held. It's a magnet in rev-vdW-DF2, with up to 1.7 μB on an atom, and the learned potentials that proposed its structures take no spin. In rev-vdW-DF2's tests of this slab with Cl, CO and an adatom, a finer k-mesh than the energies' moved an energy of adsorption by up to 0.02 eV (1.2%), a wider cell (where the site was the same) by 0.01 eV (0.7%), and more held layers by 0.02 eV (0.9%), where the percentages are of those energies' mean size. r²SCAN+rVV10 makes the clean slab a stronger magnet than rev-vdW-DF2 does (1.80 μB an atom against 1.67), and can stand apart on it: counted from CH₄ and H₂, it puts a C atom 0.67 eV higher, against at most 0.13 on the pure metals without spin.", "method": "Plane-wave PAW DFT in our DFT code. rev-vdW-DF2 made the structures and vibrations, from starts that learned potentials proposed, and r²SCAN+rVV10, optB88-vdW and RPBE are single points on those structures. optB88-vdW is close kin to rev-vdW-DF2, so their agreement shows little, and RPBE has no dispersion, so it binds large fragments too weakly. A star marks what is adsorbed. Each fragment is alone in its cell on a clean face, where a film that grows is crowded and rough. Energies are electronic, with no zero-point energy unless they say so. The slab is Co64, with its lowest 32 atoms held, in a cell of 0.85 nm² by 22.5 Å, with a dipole correction. Its k-mesh is 2×2 shifted for structures and 3×3 shifted for energies, which are extrapolated from a Gaussian smearing of 0.2 eV. Each energy had a search for lower electronic states. rev-vdW-DF2's also tested for a magnet, and the other methods have spin only where it found one. Wavenumbers are with the slab held still, so by the reduced mass the stretch of a bond to one of its atoms is too low, by up to about half where that atom is much the lighter. Reactants and products are each at their lowest found, and apart, from runs that aren't among those timed here. Atoms count as bonded within 1.22 times the sum of their covalent radii plus 0.1 Å, and hollows of different stacking aren't told apart.", "search": "The learned potential PET-MAD began 18 scans and 40 guesses with the bonds half made, and refined the lowest, which it also tried at 24 other places. Another learned potential climbed from 32 copies of the lowest tops. DFT tried 3 of the lowest paths, and a lower one may exist. Moves between sites and conformers are taken to be faster than the step. One calculator jumped between all these structures, which is the likely cause of any warning on its trajectory's energy.", "known_errors": ["Against 15 barriers of small molecules on Ru, Rh, Ir and NiAl, derived from measurements (three are those of functionals that match molecular beams, one of them RPBE), the mean absolute error was 0.41 eV (46% of the mean size) in rev-vdW-DF2, 0.50 (55%) in r²SCAN+rVV10, 0.35 (39%) in optB88-vdW and 0.16 (18%) in RPBE. On average rev-vdW-DF2 put the 7 from the gas 0.56 eV (77%) too low, the 5 splittings on the surface 0.29 eV (31%) too low and the 3 recombinations 0.28 eV (22%) too high. In rev-vdW-DF2, 29 differences between them of over 0.2 eV (0.87 on average) were 58% off, and 86% had the right sign. So rev-vdW-DF2 missed our pass mark (0.2 eV and 25%, with differences under 50% off and 85% right in sign). RPBE met it. Trends between faces are barely tested. No measured case had a halogen, a precursor or a large ligand, or was on Mo or a silicide.", "A random 162 steps were searched again on PET-MAD alone, about three times as hard and from another seed. In rev-vdW-DF2 its top was over 0.1 eV lower (about 14% of a typical barrier) in 24, and that much higher in 11. Only 10 of the lower ones were converged saddles that lead to the products, and those were at most 0.5 eV lower.", "As a test of the program alone, VASP made r²SCAN+rVV10 single points on the same structures for 1099 steps of smaller fragments without spin. Its barriers differed from our DFT code's by a mean 0.004 eV (0.6% of their mean size), and by at most 0.03."], "outcome": "The top is a saddle that was converged on DFT's forces, with a negative curvature along its mode. DFT relaxations from its two sides gave the structures before and after it. Those could stop at 0.05 eV/Å, so either may be a shelf and no true minimum.", "top_above_the_reactants_eV": {"rev-vdW-DF2": 0.39, "r²SCAN+rVV10": 0.59, "optB88-vdW": 0.41, "RPBE": 0.35, "range": "0.24 eV, 55% of their mean size (0.20 eV without RPBE)"}, "reaction_energy_eV": {"rev-vdW-DF2": -0.65, "r²SCAN+rVV10": -0.22, "optB88-vdW": -0.68, "RPBE": -1.14, "range": "0.92 eV, 137% of their mean size (0.46 eV without RPBE)", "signs": "agree"}, "rates": {"about": "By transition-state theory, at kT/h over the highest in free energy of the top and the two sides, with no tunnelling, diffusion or count of equivalent paths. Where two fragments meet, a constant is per site, and is to be multiplied by both coverages. The adsorbate's atoms vibrate harmonically on a rigid slab, with imaginary modes and those under 50 cm⁻¹ raised to that, which understates the entropy of what is loosely bound.", "°C": [200, 300, 400], "forward": {"rev-vdW-DF2_zero_point_change_to_the_top_eV": -0.05, "rev-vdW-DF2_prefactor_over_the_top_at_300_°C_per_s": "1.7e+13", "log10_rate_constant_per_s": {"rev-vdW-DF2": [9.6, 10.3, 10.7], "r²SCAN+rVV10": [7.4, 8.5, 9.2], "optB88-vdW": [9.4, 10.1, 10.6], "RPBE": [10.0, 10.6, 11.1], "range": [2.6, 2.1, 1.9], "range_without_RPBE": [2.2, 1.8, 1.5]}}, "backward": {"rev-vdW-DF2_zero_point_change_to_the_top_eV": -0.02, "rev-vdW-DF2_prefactor_over_the_top_at_300_°C_per_s": "1.0e+11", "log10_rate_constant_per_s": {"rev-vdW-DF2": [0.1, 2.0, 3.3], "r²SCAN+rVV10": [2.6, 4.0, 5.1], "optB88-vdW": [-0.3, 1.6, 3.0], "RPBE": [-4.6, -1.9, 0.0], "range": [7.2, 5.9, 5.1], "range_without_RPBE": [2.9, 2.4, 2.1]}}}, "in_rev-vdW-DF2": {"apart": {"CH3C(O)2CHC(CH3)O*": "C to 1 Co (×3); O to 2 Co (×2); O to 3 Co", "CH3C(O)O*": "O to 1 Co (×2)", "CH3C(CH)O*": "C to 3 Co; C to 1 Co; O to 2 Co"}, "along_the_path": {"before": {"eV_against_the_top_on_the_structures_mesh": -0.38, "parting_C7–C9_Å": 1.56, "bonded": "C to 1 Co (×3); O to 2 Co (×2); O to 3 Co"}, "top": {"eV_against_the_top_on_the_structures_mesh": 0.0, "parting_C7–C9_Å": 1.96, "bonded": "C to 1 Co (×2); O to 2 Co; C to 2 Co; O to 3 Co; O to 1 Co"}, "after": {"eV_against_the_top_on_the_structures_mesh": -0.96, "parting_C7–C9_Å": 3.67, "bonded": "C to 1 Co; O to 2 Co; C to 3 Co; O to 1 Co (×2)"}}, "at_the_top": {"bonds_to_the_slab_Å": {"C5–Co(s)": [2.08], "O6–Co(s)": [1.99, 2.07], "C7–Co(s)": [2.06, 2.08], "C9–Co(s)": [2.3], "O14–Co(s)": [1.97, 2.11, 2.17], "O15–Co(s)": [1.95]}, "own_bonds_Å": {"C1–C5": 1.5, "C5–O6": 1.36, "C5–C7": 1.44, "C9–C10": 1.52, "C9–O14": 1.41, "C9–O15": 1.32}, "bader_charge_e": -1.72, "bader_charges_e": {"C1": 0.03, "C5": 0.48, "O6": -1.06, "C7": -0.35, "C9": 1.14, "C10": 0.05, "O14": -1.05, "O15": -1.1}, "work_function_eV": {"clean": 5.21, "with_it": 4.27}, "d_band_centre_of_the_bonded_atoms_when_clean_eV": -1.39, "moment_of_the_cell_μB": {"clean": 106.89, "with_it": 106.88}, "largest_move_of_a_slab_atom_Å": 0.13, "wavenumbers_cm-1": "294i 98 110 130 149 182 196 208 224 248 268 274 293 339 456 496 509 540 605 613 740 820 923 936 963 992 1006 1054 1075 1206 1224 1291 1343 1349 1410 1421 1426 1428 2901 2919 2953 2983 3026 3030 3058", "structure_Å": "C1 0.00 0.00 3.09; H2 0.55 -0.07 4.04; H3 -0.98 -0.47 3.21; H4 -0.14 1.07 2.86; C5 0.80 -0.67 2.01; O6 1.92 -0.01 1.63; C7 0.63 -2.05 1.65; H8 -0.22 -2.53 2.17; C9 2.07 -3.28 2.18; C10 1.76 -3.40 3.66; H11 2.47 -4.14 4.07; H12 1.92 -2.44 4.16; H13 0.74 -3.77 3.83; O14 1.72 -4.46 1.49; O15 3.26 -2.79 1.90; Co(s) 0.21 -0.83 0.02; Co(s) 2.86 -0.79 0.05; Co(s) 1.56 1.34 0.09; Co(s) 1.49 -2.92 -0.02; Co(s) 0.29 -5.12 0.07; Co(s) 2.84 -5.15 0.03; Co(s) 4.05 -2.97 0.12"}}, "run_times": ["a search for a fragment's poses with the learned potential PET-MAD (79 atoms): 543 s on 16 vCPUs (AMD EPYC).", "a search for a step's saddles with the learned potential PET-MAD (79 atoms): 1,628 s on 16 vCPUs (Intel Xeon).", "rev-vdW-DF2 search for a saddle and its ends in our DFT code, with the learned potential PET-MAD choosing the steps, 2 runs (79 atoms): 1,224 to 1,499 s each on 16 vCPUs (Intel Xeon).", "rev-vdW-DF2 relaxation of a slab in our DFT code (64 atoms): 82 s on 16 vCPUs (Intel Xeon).", "rev-vdW-DF2 single point on a slab in our DFT code, with a search for lower electronic states, 3 runs (64 to 79 atoms): 138 to 294 s each on 16 vCPUs (AMD EPYC, Intel Xeon).", "r²SCAN+rVV10 single point on a slab in our DFT code, with a search for lower electronic states, 2 runs (64 to 79 atoms): 241 to 267 s each on 16 vCPUs (AMD EPYC).", "optB88-vdW single point on a slab in our DFT code, with a search for lower electronic states, 2 runs (64 to 79 atoms): 277 to 312 s each on 16 vCPUs (Intel Xeon).", "RPBE single point on a slab in our DFT code, with a search for lower electronic states, 2 runs (64 to 79 atoms): 124 to 305 s each on 16 vCPUs (AMD EPYC).", "searches for saddles and their ends with a learned potential, and not DFT (79 atoms): 19 s on one shared H100.", "rev-vdW-DF2 force constants of an adsorbate by finite differences in our DFT code, 3 runs (79 atoms): 729 to 914 s each on 16 vCPUs (AMD EPYC, Intel Xeon)."]}